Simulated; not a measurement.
{"formula": "NaPu(PO4)2", "space_group": "C2/m", "property": "magnetic ground state among collinear orders", "method": {"name": "r²SCAN+U (U = 1 eV on Pu)", "program": "dft", "known_error": "Our tests don't give its error for the magnetic order of a compound of Np or Pu, and it can choose the wrong order, or give one to a crystal that really has none."}, "notes": ["The moments are spins alone, and a site's is that within a sphere whose radius is about 0.4 of its atom's shortest bond.", "A label such as O1 counts that element's sites, in the structure's order.", "The values with spin–orbit coupling rest on a further run, with no atom moved and the spins started along c. All the others leave it out. A small change in an actinide's spin doesn't show that the coupling matters little.", "The moments on plutonium are the spins alone, without the orbital moment, which opposes the spin and is usually as large or larger. The real moments on plutonium, and their order, may be quite different, or they may vanish."], "caution": "Some of these results are doubtful; see the notes after them.", "values": {"magnetic_order": "ferromagnetic", "kind_of_order_is_decided_in_this_method": false, "net_moment_μB_per_formula_unit": 3.0, "magnetisation_T": 0.2, "site_moments_μB": {"Pu": 2.84, "O1": -0.04, "O3": -0.03}, "with_spin_orbit": {"sizes_of_spin_moments_μB": {"Pu": 2.66}, "net_spin_moment_μB_per_formula_unit": 2.86}, "without_it_on_the_same_k_points": {"sizes_of_spin_moments_μB": {"Pu": 2.84}, "net_spin_moment_μB_per_formula_unit": 3.0}, "list_of_orders": [{"order": "parallel spins", "energy_meV_per_magnetic_atom": 0}, {"order": "spins opposed in none of the Pu–Pu pairs at 5.02 Å and all at 7.45 Å", "energy_meV_per_magnetic_atom": 0.0}, {"order": "spins opposed in all of the Pu–Pu pairs at 5.02 Å and all at 7.45 Å", "energy_meV_per_magnetic_atom": 0.9}, {"order": "spins opposed in all of the Pu–Pu pairs at 5.02 Å and none at 7.45 Å", "energy_meV_per_magnetic_atom": 1.0}]}, "structure": {"cell": {"a": 8.393, "b": 5.514, "c": 7.448, "beta": 91.49}, "sites": [["Na", "2a", 0, 0, 0], ["Pu", "2c", 0, 0, 0.5], ["P", "4i", 0.3499, 0, 0.2707], ["O", "4i", 0.2458, 0, 0.4432], ["O", "4i", 0.2574, 0, 0.0999], ["O", "8j", 0.0403, 0.2715, 0.7065]], "relaxed_in": "r²SCAN+U (U = 1 eV on Pu)", "starting_structure": "a calculated one from the Alexandria database"}, "ground_state": {"method": "r²SCAN+U", "program": "dft", "energy_above_hull_meV_per_atom": 94}, "notes_on_the_results": {"notes": ["By their coarse meshes of k-points, the list's energies can be several meV off.", "The magnetic order is undecided, since the lowest states are too close to rank with confidence. One of them has opposed spins and no net moment, and the values are for another.", "This is the lowest state found from seven collinear starts. The list's distances and energies, per Pu, are from rougher runs with fewer k-points, on the structure relaxed from parallel spins. With the full k-points, and relaxed only where that promised a gain, the best other state lies within 0.1 meV per Pu of it. The gap depends on the order: in r²SCAN+U and on the same k-points, another state, with opposed spins and no net moment, has a gap that is 0.05 eV wider. In the rougher runs, an opposed order at +1.5 meV per Pu has a gap in r²SCAN+U that is 0.11 eV wider than parallel spins'. The list leaves out further states, from +1.3 up.", "The electrons with a U may settle in several states, and this is the lowest that a search found in this cell. A run that starts from free atoms' orbitals, with high parallel spins, ends instead in another insulating state. That lies 5 meV per atom above the lowest state that a search of the orbitals finds, with both on a starting guess that a learned potential had relaxed and DFT hadn't."]}}